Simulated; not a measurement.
{"material": "PdCu on InAs(110)", "family": "metallic compounds on III–V and II–VI semiconductors", "design": {"semiconductor": "InAs", "face": "(110)", "contact": "PdCu"}, "name": "PdCu on InAs(110)", "semiconductor": "InAs", "semiconductor_face": "(110)", "contact": "PdCu", "contact_structure": "relaxed from COD 9008813", "contact_space_group": "Pm-3m", "spin": "none, so any magnetic order is left out", "terminating_element": null, "segregated_element": null, "method": "Periodic cells of alternating semiconductor and contact, each with two interfaces and its own orientation of the contact, which takes the strain. The learned potential PET-MAD chose each cell's endings and arrangement. Our DFT code then relaxed all but the semiconductor's middle in r²SCAN (PAW, 480 eV). A barrier joins r²SCAN's Fermi level to the bulk's HSE06 band edges through the electrostatic potential in that middle, with spin–orbit coupling in the valence edge. It and the interface energy are means of the cell's two interfaces. The interface energy is against the bulk semiconductor and the strained contact, whose strain energy is the learned potential's, at the chemical potentials given, which are in the middle of any range that is left free, and against the pure element for any added atoms. That with no reservoir has each cell at the potentials that favour it least, of those that the two crystals allow. A relaxation has settled once its forces are under 0.12 eV/Å and the next step promises under 0.03 eV, or once they are under 0.35 eV/Å and two steps have gained under 0.03 eV.", "check_against_measurements": {"summary": "This method failed its comparison with measurements on such contacts. Against 47 published barriers of cleanly laid contacts on III–V crystals, nearly all pure metals and two on an antimony-covered face, it was 0.30 eV off (root mean square), and 0.19 eV too low on average. The difference between two contacts on one crystal was 0.22 eV off, which is worse than the 0.17 eV of predicting none, though the difference between two semiconductors under one metal did beat that. These compounds, the ordered alloys and interface energies are unchecked. So these values are this method's, and aren't known to be a real contact's.", "properties": {}}, "notes": ["arsenic's chemical potential is against its layers as r²SCAN relaxed them, which lie much further apart than in grey arsenic", "every interface is clean and at 0 K; the search lets the outer 3 to 4 Å of each crystal mix, which for a reactive metal can take up most or all of the contact, as that may be only 11 Å thick", "the search is short and can miss the lowest arrangement, and the barriers have no image lowering or band bending", "the k-mesh is shifted to leave out the zone's centre, so states at a band's very edge aren't sampled; a negative barrier means that the Fermi level lies in the band, and its size is rough", "VASP supplied the band edges' small steps from the k-mesh to the true extrema, and the spin–orbit shift"], "caution": "Some of these results are doubtful; see the notes after them.", "electron_barrier_eV": -0.4, "hole_barrier_eV": 0.65, "hse06_band_gap_eV": 0.25, "interface_energy_J_per_m2": 0.19, "interface_energy_with_no_reservoir_J_per_m2": 0.32, "values_are": "means over the cells", "cells_without_a_result": 0, "barrier_standard_error_eV": 0.07, "barrier_standard_error_is": "from the 0.14 eV by which such a contact's cells usually scatter", "chemical_potentials_against_the_elements_eV": {"In": -0.39, "As": -0.39, "Pd": -0.13, "Cu": -0.13}, "cells": [{"contact_face": "(100)", "contact_strains_percent": [2.5, -3.4], "area_angstrom2": 52.8, "formula": "As26Cu24In26Pd33", "electron_barrier_eV": -0.46, "hole_barrier_eV": 0.71, "interface_energy_J_per_m2": 0.03, "k_mesh": [4, 4, 1], "largest_force_eV_per_angstrom": 0.063, "relaxation_settled": true, "thickest_mixed_layer_angstrom": 1.2, "contact_atoms": 57, "contact_atoms_over_3.6_angstrom_from_the_semiconductors": 34, "structure_from_the_learned_potential": {"lattice_angstrom": [[0.0, 6.108, 0.0], [-8.638, 0.0, 0.0], [0.436, 2.756, 41.952]], "species": ["Pd", "Pd", "Pd", "Pd", "Pd", "Pd", "Cu", "Cu", "Cu", "Cu", "Cu", "Cu", "Pd", "Pd", "Pd", "Pd", "Pd", "Pd", "As", "As", "In", "In", "Pd", "Pd", "As", "As", "In", "In", "As", "In", "As", "In", "In", "As", "In", "As", "In", "As", "In", "As", "In", "As", "In", "As", "In", "As", "In", "As", "In", "As", "In", "As", "In", "As", "In", "As", "In", "As", "As", "In", "In", "As", "In", "As", "As", "In", "As", "In", "Pd", "In", "In", "As", "As", "Pd", "Pd", "Pd", "Pd", "Pd", "Pd", "Cu", "Cu", "Cu", "Cu", "Cu", "Cu", "Pd", "Pd", "Pd", "Pd", "Pd", "Pd", "Cu", "Cu", "Cu", "Cu", "Cu", "Cu", "Pd", "Pd", "Pd", "Pd", "Pd", "Pd", "Cu", "Cu", "Cu", "Cu", "Cu", "Cu"], "cartesian_positions_angstrom": [[-5.378, 4.273, -17.017], [-5.368, 1.303, -16.841], [-2.497, 4.305, -16.962], [-8.211, 4.26, -16.948], [-2.505, 1.281, -16.826], [-8.208, 1.325, -16.799], [-1.096, 2.876, -15.41], [-4.007, 5.751, -15.482], [-0.97, 5.776, -15.442], [-6.696, 2.881, -15.344], [-3.972, 2.9, -15.331], [-6.79, 5.761, -15.396], [-2.51, 1.166, -13.98], [-2.509, 4.464, -13.825], [-8.23, 1.318, -13.884], [-8.243, 4.248, -13.75], [-5.313, 1.17, -13.779], [-5.329, 4.438, -13.632], [-1.294, 2.754, -12.632], [-6.576, 2.731, -12.439], [-7.11, 5.89, -11.985], [-3.706, 5.993, -11.862], [-3.768, 2.702, -11.831], [-1.037, 0.626, -11.424], [-0.186, 4.888, -9.816], [-4.258, 4.453, -9.76], [-1.977, 2.843, -9.746], [-6.65, 3.193, -9.71], [-6.47, 1.538, -7.625], [-4.294, 6.066, -7.587], [-2.138, 1.493, -7.517], [-8.613, 6.117, -7.501], [-2.16, 3.054, -5.399], [-4.319, 4.581, -5.399], [-6.478, 3.054, -5.399], [0.0, 4.581, -5.399], [0.0, 0.0, -3.239], [-2.16, 1.527, -3.239], [-4.319, 0.0, -3.239], [-6.478, 1.527, -3.239], [-6.478, 3.054, -1.08], [0.0, 4.581, -1.08], [-2.16, 3.054, -1.08], [-4.319, 4.581, -1.08], [-4.319, 0.0, 1.08], [-6.478, 1.527, 1.08], [0.0, 0.0, 1.08], [-2.16, 1.527, 1.08], [-2.16, 3.054, 3.239], [-4.319, 4.581, 3.239], [-6.478, 3.054, 3.239], [0.0, 4.581, 3.239], [0.0, 0.0, 5.399], [-2.16, 1.527, 5.399], [-4.319, 0.0, 5.399], [-6.478, 1.527, 5.399], [-2.158, 3.078, 7.53], [-4.34, 4.563, 7.549], [-8.625, 4.576, 7.561], [-6.49, 3.029, 7.566], [-4.336, 0.026, 9.646], [-2.165, 1.487, 9.665], [-8.64, 6.104, 9.699], [-6.488, 1.537, 9.79], [-4.232, 4.615, 11.788], [-2.179, 2.915, 11.839], [-0.044, 4.534, 11.862], [-6.439, 3.119, 11.914], [-0.568, 2.429, 14.04], [-3.741, 5.554, 14.187], [-0.388, 5.668, 14.197], [-3.194, 2.411, 14.493], [-6.614, 2.419, 14.538], [-4.967, 1.03, 15.891], [-4.956, 3.868, 15.827], [-2.041, 0.869, 15.971], [-2.043, 4.066, 15.872], [-7.785, 4.013, 15.972], [-7.784, 0.94, 16.08], [-3.578, 5.46, 17.438], [-6.288, 5.456, 17.48], [-0.645, 2.546, 17.539], [-3.475, 2.533, 17.55], [-0.599, 5.452, 17.525], [-6.341, 2.538, 17.62], [-2.07, 4.057, 19.065], [-2.065, 0.89, 18.929], [-7.803, 0.906, 18.961], [-7.802, 4.04, 19.082], [-4.905, 4.036, 19.115], [-4.91, 0.911, 18.982], [-6.374, 5.607, 20.584], [-3.463, 5.615, 20.607], [-0.623, 5.612, 20.568], [-6.375, 2.405, 20.489], [-3.455, 2.398, 20.496], [-0.629, 2.4, 20.449], [-4.924, 3.967, 21.968], [-2.027, 3.96, 21.983], [-7.828, 3.966, 21.959], [-4.929, 0.998, 22.092], [-2.025, 1.007, 22.122], [-7.822, 1.0, 22.1], [-6.378, 5.452, 23.463], [-3.472, 5.461, 23.49], [-0.608, 5.459, 23.528], [-6.387, 2.578, 23.576], [-3.496, 2.57, 23.573], [-0.575, 2.575, 23.628]]}, "structure_relaxed_in_r2scan": {"lattice_angstrom": [[0.0, 6.108, 0.0], [-8.638, 0.0, 0.0], [0.398, 2.749, 41.929]], "species": ["Pd", "Pd", "Pd", "Pd", "Pd", "Pd", "Cu", "Cu", "Cu", "Cu", "Cu", "Cu", "Pd", "Pd", "Pd", "Pd", "Pd", "Pd", "As", "As", "In", "In", "Pd", "Pd", "As", "As", "In", "In", "As", "In", "As", "In", "In", "As", "In", "As", "In", "As", "In", "As", "In", "As", "In", "As", "In", "As", "In", "As", "In", "As", "In", "As", "In", "As", "In", "As", "In", "As", "As", "In", "In", "As", "In", "As", "As", "In", "As", "In", "Pd", "In", "In", "As", "As", "Pd", "Pd", "Pd", "Pd", "Pd", "Pd", "Cu", "Cu", "Cu", "Cu", "Cu", "Cu", "Pd", "Pd", "Pd", "Pd", "Pd", "Pd", "Cu", "Cu", "Cu", "Cu", "Cu", "Cu", "Pd", "Pd", "Pd", "Pd", "Pd", "Pd", "Cu", "Cu", "Cu", "Cu", "Cu", "Cu"], "cartesian_positions_angstrom": [[-5.356, 4.282, -16.945], [-5.35, 1.25, -16.921], [-2.49, 4.321, -16.909], [-8.196, 4.275, -16.887], [-2.492, 1.223, -16.898], [-8.197, 1.265, -16.88], [-1.078, 2.789, -15.488], [-3.994, 5.802, -15.455], [-0.955, 5.806, -15.43], [-6.688, 2.782, -15.41], [-3.948, 2.793, -15.383], [-6.772, 5.807, -15.391], [-2.485, 1.157, -13.979], [-2.497, 4.397, -13.906], [-8.215, 1.325, -13.887], [-8.225, 4.208, -13.819], [-5.299, 1.168, -13.749], [-5.316, 4.376, -13.708], [-1.281, 2.745, -12.647], [-6.562, 2.736, -12.411], [-7.063, 5.857, -12.069], [-3.676, 5.916, -11.927], [-3.746, 2.677, -11.83], [-0.953, 0.651, -11.398], [-0.21, 4.868, -9.809], [-4.261, 4.452, -9.759], [-1.997, 2.817, -9.757], [-6.668, 3.252, -9.72], [-6.48, 1.567, -7.64], [-4.316, 6.07, -7.607], [-2.158, 1.492, -7.502], [-8.619, 6.123, -7.526], [-2.16, 3.054, -5.399], [-4.319, 4.581, -5.399], [-6.478, 3.054, -5.399], [0.0, 4.581, -5.399], [0.0, 0.0, -3.239], [-2.16, 1.527, -3.239], [-4.319, 0.0, -3.239], [-6.478, 1.527, -3.239], [-6.478, 3.054, -1.08], [0.0, 4.581, -1.08], [-2.16, 3.054, -1.08], [-4.319, 4.581, -1.08], [-4.319, 0.0, 1.08], [-6.478, 1.527, 1.08], [0.0, 0.0, 1.08], [-2.16, 1.527, 1.08], [-2.16, 3.054, 3.239], [-4.319, 4.581, 3.239], [-6.478, 3.054, 3.239], [0.0, 4.581, 3.239], [0.0, 0.0, 5.399], [-2.16, 1.527, 5.399], [-4.319, 0.0, 5.399], [-6.478, 1.527, 5.399], [-2.133, 3.081, 7.547], [-4.316, 4.574, 7.553], [-8.602, 4.586, 7.556], [-6.466, 3.031, 7.585], [-4.297, 0.047, 9.667], [-2.113, 1.498, 9.672], [-8.592, 6.097, 9.723], [-6.451, 1.558, 9.807], [-4.179, 4.652, 11.812], [-2.137, 2.956, 11.844], [0.039, 4.533, 11.87], [-6.351, 3.116, 11.982], [-0.593, 2.414, 14.024], [-3.727, 5.53, 14.253], [-0.416, 5.608, 14.237], [-3.278, 2.418, 14.418], [-6.632, 2.448, 14.581], [-4.982, 1.042, 15.888], [-4.982, 3.889, 15.917], [-2.075, 0.895, 15.92], [-2.077, 4.015, 15.911], [-7.818, 4.009, 16.035], [-7.802, 0.927, 16.064], [-3.566, 5.515, 17.472], [-6.308, 5.512, 17.493], [-0.67, 2.47, 17.532], [-3.489, 2.464, 17.56], [-0.668, 5.508, 17.518], [-6.387, 2.469, 17.63], [-2.084, 4.021, 19.015], [-2.078, 0.904, 19.005], [-7.839, 0.897, 18.999], [-7.841, 4.028, 19.004], [-4.932, 4.005, 19.038], [-4.937, 0.922, 19.034], [-6.4, 5.518, 20.544], [-3.497, 5.525, 20.56], [-0.637, 5.519, 20.546], [-6.414, 2.465, 20.5], [-3.487, 2.457, 20.516], [-0.628, 2.46, 20.487], [-4.953, 3.975, 22.006], [-2.056, 3.974, 22.028], [-7.841, 3.979, 22.03], [-4.954, 0.954, 22.012], [-2.054, 0.956, 22.037], [-7.838, 0.947, 22.027], [-6.394, 5.511, 23.484], [-3.502, 5.515, 23.492], [-0.633, 5.516, 23.537], [-6.399, 2.467, 23.516], [-3.519, 2.472, 23.504], [-0.608, 2.47, 23.553]]}}, {"contact_face": "(110)", "contact_strains_percent": [2.5, 2.5], "area_angstrom2": 52.8, "formula": "As25Cu23In25Pd28", "electron_barrier_eV": -0.47, "hole_barrier_eV": 0.72, "interface_energy_J_per_m2": 0.14, "rough_electron_barriers_at_the_semiconductors_upper_and_lower_faces_from_the_field_in_its_middle_eV": [-0.35, -0.59], "k_mesh": [4, 4, 1], "largest_force_eV_per_angstrom": 0.051, "relaxation_settled": true, "thickest_mixed_layer_angstrom": 2.5, "contact_atoms": 51, "contact_atoms_over_3.6_angstrom_from_the_semiconductors": 25, "structure_from_the_learned_potential": {"lattice_angstrom": [[4.319, 6.108, 0.0], [-4.319, 6.108, 0.0], [2.365, 2.09, 38.946]], "species": ["Pd", "Cu", "Pd", "Cu", "Cu", "Pd", "Cu", "Pd", "As", "As", "Cu", "Pd", "Pd", "Pd", "Pd", "In", "As", "As", "In", "In", "As", "In", "As", "In", "In", "As", "In", "As", "In", "As", "In", "As", "In", "As", "In", "As", "In", "As", "In", "As", "In", "As", "In", "As", "In", "As", "In", "As", "In", "In", "As", "As", "In", "In", "As", "As", "As", "In", "In", "As", "Pd", "In", "In", "Cu", "Pd", "Cu", "Pd", "Pd", "As", "Pd", "Pd", "Pd", "Pd", "Cu", "Cu", "Cu", "Cu", "Pd", "Pd", "Pd", "Pd", "Cu", "Cu", "Cu", "Cu", "Pd", "Pd", "Pd", "Pd", "Cu", "Cu", "Cu", "Cu", "Pd", "Pd", "Pd", "Pd", "Cu", "Cu", "Cu", "Cu"], "cartesian_positions_angstrom": [[-2.008, 2.779, -14.333], [0.168, 4.391, -14.174], [2.289, 5.931, -14.293], [0.134, 1.374, -14.09], [0.155, 10.529, -14.127], [-1.998, 6.077, -14.22], [0.185, 7.494, -14.107], [-1.996, 9.03, -14.225], [-1.848, 4.342, -12.553], [-1.787, 7.688, -12.184], [2.604, 4.506, -12.162], [0.391, 2.93, -11.878], [-3.735, 5.974, -11.931], [0.094, 5.898, -11.957], [0.472, 8.977, -11.855], [2.516, 7.208, -11.927], [-0.078, 10.802, -9.881], [-0.088, 4.733, -9.768], [2.048, 3.177, -9.602], [2.11, 9.245, -9.584], [-2.15, 7.626, -7.588], [0.017, 12.2, -7.561], [2.183, 7.618, -7.552], [0.021, 6.133, -7.512], [-2.16, 9.162, -5.399], [0.0, 10.689, -5.399], [-2.16, 3.054, -5.399], [0.0, 4.581, -5.399], [-4.319, 6.108, -3.239], [-2.16, 7.635, -3.239], [0.0, 6.108, -3.239], [2.16, 7.635, -3.239], [2.16, 3.054, -1.08], [0.0, 10.689, -1.08], [-2.16, 3.054, -1.08], [0.0, 4.581, -1.08], [-4.319, 6.108, 1.08], [-2.16, 7.635, 1.08], [0.0, 6.108, 1.08], [2.16, 7.635, 1.08], [-2.16, 9.162, 3.239], [0.0, 10.689, 3.239], [-2.16, 3.054, 3.239], [0.0, 4.581, 3.239], [-4.319, 6.108, 5.399], [-2.16, 7.635, 5.399], [0.0, 6.108, 5.399], [2.16, 7.635, 5.399], [2.162, 3.065, 7.533], [2.149, 9.166, 7.538], [-0.005, 4.563, 7.551], [-0.002, 10.693, 7.579], [0.033, 6.097, 9.68], [4.28, 6.134, 9.707], [-2.15, 7.603, 9.709], [2.14, 7.669, 9.733], [0.062, 4.556, 11.851], [2.17, 9.091, 11.946], [-2.082, 8.994, 11.956], [-0.019, 10.799, 11.973], [-1.946, 6.142, 12.41], [0.337, 6.632, 13.89], [0.195, 0.607, 13.963], [0.313, 3.482, 14.127], [2.478, 4.984, 14.227], [0.234, 9.536, 14.138], [2.407, 8.211, 14.458], [-1.886, 8.138, 14.445], [-1.906, 4.699, 14.821], [0.231, 5.011, 16.25], [0.325, 11.084, 16.279], [0.237, 8.052, 16.353], [0.288, 1.972, 16.362], [2.436, 6.472, 16.452], [2.424, 3.574, 16.482], [-1.897, 6.538, 16.505], [-1.889, 3.361, 16.746], [-1.856, 5.042, 18.599], [-1.865, 8.08, 18.514], [2.463, 5.004, 18.567], [2.464, 7.915, 18.62], [0.281, 3.506, 18.448], [0.286, 6.502, 18.426], [0.321, 9.571, 18.447], [0.318, 0.382, 18.395], [0.313, 11.106, 20.512], [0.298, 1.902, 20.484], [0.294, 5.01, 20.55], [0.311, 8.039, 20.534], [-1.849, 3.45, 20.622], [-1.852, 6.566, 20.653], [2.457, 3.446, 20.629], [2.46, 6.478, 20.71], [2.478, 4.936, 22.714], [2.477, 8.063, 22.718], [-1.821, 4.988, 22.698], [-1.824, 8.058, 22.736], [0.336, 9.6, 22.57], [0.317, 0.394, 22.574], [0.316, 3.398, 22.52], [0.333, 6.551, 22.628]]}, "structure_relaxed_in_r2scan": {"lattice_angstrom": [[4.319, 6.108, 0.0], [-4.319, 6.108, 0.0], [2.353, 2.104, 38.946]], "species": ["Pd", "Cu", "Pd", "Cu", "Cu", "Pd", "Cu", "Pd", "As", "As", "Cu", "Pd", "Pd", "Pd", "Pd", "In", "As", "As", "In", "In", "As", "In", "As", "In", "In", "As", "In", "As", "In", "As", "In", "As", "In", "As", "In", "As", "In", "As", "In", "As", "In", "As", "In", "As", "In", "As", "In", "As", "In", "In", "As", "As", "In", "In", "As", "As", "As", "In", "In", "As", "Pd", "In", "In", "Cu", "Pd", "Cu", "Pd", "Pd", "As", "Pd", "Pd", "Pd", "Pd", "Cu", "Cu", "Cu", "Cu", "Pd", "Pd", "Pd", "Pd", "Cu", "Cu", "Cu", "Cu", "Pd", "Pd", "Pd", "Pd", "Cu", "Cu", "Cu", "Cu", "Pd", "Pd", "Pd", "Pd", "Cu", "Cu", "Cu", "Cu"], "cartesian_positions_angstrom": [[-2.012, 2.759, -14.341], [0.184, 4.397, -14.18], [2.291, 5.898, -14.273], [0.136, 1.355, -14.117], [0.16, 10.527, -14.12], [-1.99, 6.076, -14.211], [0.192, 7.469, -14.171], [-1.988, 9.03, -14.206], [-1.814, 4.31, -12.568], [-1.779, 7.713, -12.157], [2.675, 4.498, -12.138], [0.407, 2.939, -11.914], [-3.675, 5.991, -11.937], [0.073, 5.93, -11.969], [0.482, 8.919, -11.909], [2.548, 7.191, -11.944], [-0.1, 10.812, -9.888], [-0.107, 4.729, -9.764], [2.029, 3.151, -9.63], [2.084, 9.237, -9.616], [-2.161, 7.633, -7.567], [0.006, 12.198, -7.583], [2.177, 7.632, -7.532], [0.02, 6.134, -7.529], [-2.16, 9.162, -5.399], [0.0, 10.689, -5.399], [-2.16, 3.054, -5.399], [0.0, 4.581, -5.399], [-4.319, 6.108, -3.239], [-2.16, 7.635, -3.239], [0.0, 6.108, -3.239], [2.16, 7.635, -3.239], [2.16, 3.054, -1.08], [0.0, 10.689, -1.08], [-2.16, 3.054, -1.08], [0.0, 4.581, -1.08], [-4.319, 6.108, 1.08], [-2.16, 7.635, 1.08], [0.0, 6.108, 1.08], [2.16, 7.635, 1.08], [-2.16, 9.162, 3.239], [0.0, 10.689, 3.239], [-2.16, 3.054, 3.239], [0.0, 4.581, 3.239], [-4.319, 6.108, 5.399], [-2.16, 7.635, 5.399], [0.0, 6.108, 5.399], [2.16, 7.635, 5.399], [2.166, 3.062, 7.542], [2.158, 9.167, 7.556], [0.005, 4.57, 7.528], [-0.001, 10.692, 7.548], [0.042, 6.109, 9.667], [4.285, 6.129, 9.695], [-2.147, 7.596, 9.666], [2.154, 7.681, 9.729], [0.106, 4.574, 11.841], [2.209, 9.12, 11.975], [-2.046, 8.994, 11.959], [0.008, 10.786, 11.945], [-1.891, 6.226, 12.36], [0.319, 6.62, 13.926], [0.216, 0.564, 13.954], [0.311, 3.482, 14.166], [2.453, 4.996, 14.28], [0.22, 9.547, 14.195], [2.415, 8.193, 14.473], [-1.897, 8.139, 14.464], [-1.912, 4.705, 14.86], [0.226, 5.004, 16.302], [0.312, 11.096, 16.319], [0.249, 8.037, 16.394], [0.272, 1.957, 16.385], [2.426, 6.471, 16.464], [2.424, 3.55, 16.479], [-1.899, 6.564, 16.536], [-1.896, 3.353, 16.761], [-1.864, 5.041, 18.618], [-1.871, 8.091, 18.539], [2.451, 4.987, 18.566], [2.449, 7.909, 18.626], [0.268, 3.491, 18.468], [0.274, 6.496, 18.465], [0.313, 9.57, 18.471], [0.305, 0.385, 18.423], [0.305, 11.105, 20.539], [0.291, 1.904, 20.507], [0.289, 4.998, 20.579], [0.298, 8.039, 20.562], [-1.859, 3.448, 20.618], [-1.858, 6.565, 20.645], [2.45, 3.454, 20.64], [2.452, 6.466, 20.693], [2.481, 4.947, 22.725], [2.466, 8.05, 22.693], [-1.834, 5.004, 22.689], [-1.822, 8.045, 22.732], [0.331, 9.606, 22.594], [0.308, 0.401, 22.597], [0.315, 3.382, 22.55], [0.331, 6.547, 22.654]]}}, {"contact_face": "(210)", "contact_strains_percent": [2.5, -2.8], "area_angstrom2": 79.1, "formula": "As37Cu35In39Pd43", "electron_barrier_eV": -0.28, "hole_barrier_eV": 0.53, "interface_energy_J_per_m2": 0.3, "depth_of_the_deepest_atom_whose_bonding_differs_from_the_bulks_angstrom": 4.4, "k_mesh": [4, 2, 1], "largest_force_eV_per_angstrom": 0.072, "relaxation_settled": true, "thickest_mixed_layer_angstrom": 2.6, "contact_atoms": 78, "contact_atoms_over_3.6_angstrom_from_the_semiconductors": 39, "structure_from_the_learned_potential": {"lattice_angstrom": [[0.0, 6.108, 0.0], [-12.957, 0.0, 0.0], [-2.937, -0.089, 39.676]], "species": ["Pd", "Pd", "Pd", "Pd", "Cu", "Cu", "Cu", "Cu", "Pd", "Pd", "Pd", "Pd", "Cu", "Cu", "In", "Cu", "Pd", "Pd", "Pd", "As", "In", "In", "In", "Pd", "As", "Pd", "As", "In", "In", "As", "As", "In", "As", "In", "In", "As", "In", "As", "In", "As", "In", "As", "In", "As", "In", "As", "In", "As", "In", "As", "In", "As", "In", "As", "In", "As", "In", "As", "In", "As", "In", "As", "In", "As", "In", "As", "In", "As", "In", "As", "In", "As", "In", "In", "As", "As", "As", "In", "As", "In", "As", "In", "In", "As", "In", "In", "As", "As", "As", "Pd", "In", "In", "As", "Pd", "Pd", "In", "As", "As", "Pd", "Pd", "Pd", "Pd", "In", "Cu", "Cu", "Cu", "Pd", "Pd", "Pd", "Cu", "Cu", "Cu", "Cu", "Cu", "Pd", "Pd", "Pd", "Pd", "Cu", "Cu", "Cu", "Cu", "Pd", "Pd", "Pd", "Pd", "Cu", "Cu", "Cu", "Cu", "Pd", "Pd", "Pd", "Pd", "Cu", "Cu", "Cu", "Cu", "Pd", "Pd", "Pd", "Pd", "Cu", "Cu", "Cu", "Cu", "Pd", "Pd", "Pd", "Pd", "Cu", "Cu", "Cu", "Cu"], "cartesian_positions_angstrom": [[-12.498, 0.269, -14.861], [-6.137, 0.458, -14.846], [-6.068, 3.26, -14.903], [-12.56, 3.556, -14.601], [-8.03, 4.825, -14.248], [-1.426, 1.86, -14.049], [-1.533, 5.03, -13.869], [-8.09, 1.98, -13.954], [-9.951, 0.257, -13.684], [-3.605, 0.4, -13.513], [-10.104, 3.541, -13.374], [-3.562, 3.271, -13.454], [-11.875, 1.766, -12.83], [-11.965, 5.354, -12.578], [-5.745, 4.892, -12.827], [-5.871, 1.869, -12.594], [-0.579, 3.524, -11.859], [-1.098, 0.698, -11.742], [-7.846, 3.533, -11.792], [-3.584, 1.716, -11.482], [-2.88, 4.876, -11.421], [-9.222, 1.209, -11.378], [-10.368, 4.063, -10.714], [-5.339, 0.148, -10.532], [-12.718, 5.371, -10.167], [-11.703, 1.755, -10.223], [-7.809, 5.39, -10.105], [-6.216, 2.698, -9.882], [-1.504, 2.536, -9.632], [-4.137, 4.264, -9.254], [-10.76, 1.634, -7.829], [-8.682, 6.085, -7.582], [-6.546, 1.556, -7.524], [-12.794, 6.125, -7.472], [-4.387, 0.068, -7.497], [-2.096, 1.389, -7.414], [-10.797, 3.054, -5.399], [0.0, 4.581, -5.399], [-6.478, 3.054, -5.399], [-8.638, 4.581, -5.399], [-2.16, 3.054, -5.399], [-4.319, 4.581, -5.399], [-8.638, 0.0, -3.239], [-10.797, 1.527, -3.239], [-4.319, 0.0, -3.239], [-6.478, 1.527, -3.239], [0.0, 0.0, -3.239], [-2.16, 1.527, -3.239], [-6.478, 3.054, -1.08], [-8.638, 4.581, -1.08], [-2.16, 3.054, -1.08], [-4.319, 4.581, -1.08], [-10.797, 3.054, -1.08], [0.0, 4.581, -1.08], [-4.319, 0.0, 1.08], [-6.478, 1.527, 1.08], [0.0, 0.0, 1.08], [-2.16, 1.527, 1.08], [-8.638, 0.0, 1.08], [-10.797, 1.527, 1.08], [-2.16, 3.054, 3.239], [-4.319, 4.581, 3.239], [-10.797, 3.054, 3.239], [0.0, 4.581, 3.239], [-6.478, 3.054, 3.239], [-8.638, 4.581, 3.239], [0.0, 0.0, 5.399], [-2.16, 1.527, 5.399], [-8.638, 0.0, 5.399], [-10.797, 1.527, 5.399], [-4.319, 0.0, 5.399], [-6.478, 1.527, 5.399], [-2.211, 3.114, 7.5], [-10.782, 3.099, 7.506], [-0.007, 4.568, 7.543], [-8.584, 4.54, 7.534], [-4.377, 4.599, 7.595], [-6.458, 2.926, 7.655], [-2.206, 1.466, 9.575], [-8.433, 0.068, 9.57], [-10.728, 1.453, 9.59], [0.009, 0.039, 9.636], [-4.508, 0.089, 9.716], [-6.501, 1.754, 10.039], [-10.8, 3.003, 11.647], [-2.098, 2.97, 11.653], [-12.873, 4.658, 11.846], [-8.627, 4.767, 11.933], [-4.122, 4.788, 11.988], [-1.928, 5.084, 13.333], [-6.378, 4.46, 13.369], [-8.818, 0.787, 13.506], [-2.158, 1.412, 13.842], [-9.587, 3.334, 13.966], [-4.31, 0.19, 14.042], [-11.862, 4.908, 14.427], [-11.619, 1.722, 14.663], [-5.386, 1.906, 15.332], [-0.792, 3.063, 15.252], [-7.077, 0.105, 15.414], [-7.277, 3.37, 15.609], [-0.852, 0.281, 15.579], [-2.916, 4.613, 15.857], [-9.268, 4.969, 16.049], [-3.014, 1.837, 16.159], [-9.166, 1.615, 16.014], [-11.171, 3.244, 16.542], [-11.302, 0.288, 16.761], [-4.781, 0.055, 16.956], [-4.889, 3.388, 17.203], [-0.232, 4.643, 17.381], [-6.751, 1.679, 17.573], [-6.843, 4.863, 17.691], [-0.305, 1.88, 17.586], [-8.764, 3.228, 18.044], [-2.219, 0.135, 18.076], [-2.348, 3.348, 18.21], [-8.828, 0.282, 18.175], [-10.734, 4.709, 18.664], [-4.23, 4.888, 19.087], [-10.816, 1.857, 18.812], [-4.163, 1.656, 18.87], [-6.152, 3.215, 19.564], [-12.753, 3.383, 19.571], [-6.214, 0.296, 19.658], [-12.667, 0.129, 19.389], [-8.154, 4.741, 20.052], [-1.768, 4.917, 20.268], [-8.246, 1.83, 20.178], [-1.662, 1.655, 20.073], [-3.616, 3.189, 20.876], [-10.208, 3.375, 20.819], [-3.686, 0.34, 21.044], [-10.136, 0.146, 20.696], [-5.555, 4.748, 21.574], [-12.164, 4.922, 21.596], [-5.655, 1.848, 21.725], [-12.073, 1.663, 21.378], [-1.083, 3.2, 22.083], [-7.662, 3.371, 22.173], [-1.16, 0.345, 22.262], [-7.592, 0.162, 22.097], [-3.026, 4.722, 22.844], [-9.654, 4.89, 22.869], [-3.114, 1.912, 23.06], [-9.555, 1.697, 22.656], [-11.51, 3.186, 23.431], [-5.072, 3.405, 23.725], [-11.573, 0.362, 23.568], [-5.013, 0.177, 23.616], [-0.513, 4.711, 24.049], [-7.116, 4.856, 24.197], [-0.636, 1.926, 24.271], [-7.001, 1.736, 24.038]]}, "structure_relaxed_in_r2scan": {"lattice_angstrom": [[0.0, 6.108, 0.0], [-12.957, 0.0, 0.0], [-2.855, -0.14, 39.658]], "species": ["Pd", "Pd", "Pd", "Pd", "Cu", "Cu", "Cu", "Cu", "Pd", "Pd", "Pd", "Pd", "Cu", "Cu", "In", "Cu", "Pd", "Pd", "Pd", "As", "In", "In", "In", "Pd", "As", "Pd", "As", "In", "In", "As", "As", "In", "As", "In", "In", "As", "In", "As", "In", "As", "In", "As", "In", "As", "In", "As", "In", "As", "In", "As", "In", "As", "In", "As", "In", "As", "In", "As", "In", "As", "In", "As", "In", "As", "In", "As", "In", "As", "In", "As", "In", "As", "In", "In", "As", "As", "As", "In", "As", "In", "As", "In", "In", "As", "In", "In", "As", "As", "As", "Pd", "In", "In", "As", "Pd", "Pd", "In", "As", "As", "Pd", "Pd", "Pd", "Pd", "In", "Cu", "Cu", "Cu", "Pd", "Pd", "Pd", "Cu", "Cu", "Cu", "Cu", "Cu", "Pd", "Pd", "Pd", "Pd", "Cu", "Cu", "Cu", "Cu", "Pd", "Pd", "Pd", "Pd", "Cu", "Cu", "Cu", "Cu", "Pd", "Pd", "Pd", "Pd", "Cu", "Cu", "Cu", "Cu", "Pd", "Pd", "Pd", "Pd", "Cu", "Cu", "Cu", "Cu", "Pd", "Pd", "Pd", "Pd", "Cu", "Cu", "Cu", "Cu"], "cartesian_positions_angstrom": [[-12.536, 0.327, -14.835], [-6.122, 0.454, -14.894], [-6.099, 3.309, -14.887], [-12.564, 3.527, -14.656], [-8.029, 4.893, -14.229], [-1.441, 1.903, -14.019], [-1.534, 5.013, -13.91], [-8.065, 1.948, -13.99], [-9.953, 0.29, -13.643], [-3.588, 0.422, -13.517], [-10.083, 3.519, -13.423], [-3.556, 3.308, -13.454], [-11.874, 1.784, -12.839], [-11.982, 5.308, -12.659], [-5.727, 4.931, -12.835], [-5.842, 1.868, -12.636], [-0.615, 3.529, -11.882], [-1.042, 0.672, -11.75], [-7.814, 3.515, -11.86], [-3.57, 1.752, -11.45], [-2.904, 4.915, -11.423], [-9.192, 1.232, -11.354], [-10.349, 4.091, -10.786], [-5.343, 0.138, -10.529], [-12.706, 5.304, -10.144], [-11.68, 1.796, -10.245], [-7.826, 5.37, -10.073], [-6.213, 2.698, -9.908], [-1.477, 2.518, -9.628], [-4.113, 4.236, -9.244], [-10.78, 1.649, -7.829], [-8.702, 6.097, -7.591], [-6.552, 1.558, -7.523], [-12.791, 6.096, -7.504], [-4.384, 0.071, -7.514], [-2.084, 1.378, -7.397], [-10.797, 3.054, -5.399], [0.0, 4.581, -5.399], [-6.478, 3.054, -5.399], [-8.638, 4.581, -5.399], [-2.16, 3.054, -5.399], [-4.319, 4.581, -5.399], [-8.638, 0.0, -3.239], [-10.797, 1.527, -3.239], [-4.319, 0.0, -3.239], [-6.478, 1.527, -3.239], [0.0, 0.0, -3.239], [-2.16, 1.527, -3.239], [-6.478, 3.054, -1.08], [-8.638, 4.581, -1.08], [-2.16, 3.054, -1.08], [-4.319, 4.581, -1.08], [-10.797, 3.054, -1.08], [0.0, 4.581, -1.08], [-4.319, 0.0, 1.08], [-6.478, 1.527, 1.08], [0.0, 0.0, 1.08], [-2.16, 1.527, 1.08], [-8.638, 0.0, 1.08], [-10.797, 1.527, 1.08], [-2.16, 3.054, 3.239], [-4.319, 4.581, 3.239], [-10.797, 3.054, 3.239], [0.0, 4.581, 3.239], [-6.478, 3.054, 3.239], [-8.638, 4.581, 3.239], [0.0, 0.0, 5.399], [-2.16, 1.527, 5.399], [-8.638, 0.0, 5.399], [-10.797, 1.527, 5.399], [-4.319, 0.0, 5.399], [-6.478, 1.527, 5.399], [-2.198, 3.123, 7.503], [-10.772, 3.106, 7.515], [0.002, 4.58, 7.544], [-8.568, 4.543, 7.523], [-4.365, 4.614, 7.596], [-6.437, 2.932, 7.661], [-2.184, 1.473, 9.563], [-8.415, 0.077, 9.568], [-10.706, 1.454, 9.58], [0.029, 0.04, 9.667], [-4.479, 0.092, 9.756], [-6.479, 1.773, 10.035], [-10.716, 3.016, 11.638], [-2.085, 2.96, 11.661], [-12.817, 4.625, 11.846], [-8.633, 4.813, 11.903], [-4.13, 4.751, 11.985], [-1.927, 5.092, 13.322], [-6.389, 4.479, 13.366], [-8.918, 0.714, 13.586], [-2.205, 1.457, 13.846], [-9.643, 3.282, 14.027], [-4.329, 0.204, 14.044], [-11.897, 4.896, 14.453], [-11.638, 1.765, 14.665], [-5.447, 1.903, 15.308], [-0.844, 3.089, 15.341], [-7.118, 0.105, 15.438], [-7.292, 3.38, 15.595], [-0.873, 0.304, 15.576], [-2.952, 4.692, 15.898], [-9.287, 4.94, 16.062], [-3.082, 1.848, 16.118], [-9.164, 1.661, 16.094], [-11.242, 3.266, 16.61], [-11.299, 0.274, 16.703], [-4.843, 0.104, 17.011], [-4.924, 3.37, 17.171], [-0.269, 4.736, 17.456], [-6.816, 1.732, 17.62], [-6.867, 4.822, 17.679], [-0.288, 1.816, 17.597], [-8.821, 3.271, 18.116], [-2.277, 0.205, 18.109], [-2.337, 3.299, 18.137], [-8.822, 0.25, 18.17], [-10.789, 4.801, 18.702], [-4.22, 4.816, 19.038], [-10.824, 1.775, 18.788], [-4.22, 1.732, 18.91], [-6.206, 3.259, 19.598], [-12.728, 3.349, 19.522], [-6.202, 0.253, 19.615], [-12.731, 0.169, 19.482], [-8.181, 4.81, 20.126], [-1.774, 4.82, 20.204], [-8.216, 1.758, 20.175], [-1.699, 1.747, 20.116], [-3.666, 3.221, 20.925], [-10.168, 3.326, 20.748], [-3.65, 0.294, 20.958], [-10.173, 0.188, 20.753], [-5.565, 4.812, 21.602], [-12.11, 4.822, 21.573], [-5.633, 1.759, 21.668], [-12.084, 1.744, 21.442], [-1.104, 3.239, 22.132], [-7.595, 3.33, 22.152], [-1.1, 0.278, 22.174], [-7.604, 0.18, 22.167], [-3.023, 4.782, 22.857], [-9.608, 4.798, 22.813], [-3.058, 1.811, 22.986], [-9.551, 1.761, 22.676], [-11.505, 3.204, 23.5], [-4.994, 3.336, 23.668], [-11.498, 0.305, 23.53], [-4.993, 0.192, 23.646], [-0.49, 4.756, 24.066], [-7.017, 4.792, 24.178], [-0.563, 1.823, 24.208], [-6.953, 1.757, 24.06]]}}, {"contact_face": "(110)", "contact_strains_percent": [2.5, 2.5], "area_angstrom2": 79.1, "formula": "As42Cu41In42Pd46", "electron_barrier_eV": -0.41, "hole_barrier_eV": 0.65, "interface_energy_J_per_m2": 0.31, "k_mesh": [4, 4, 1], "largest_force_eV_per_angstrom": 0.075, "relaxation_settled": true, "thickest_mixed_layer_angstrom": 2.6, "contact_atoms": 87, "contact_atoms_over_3.6_angstrom_from_the_semiconductors": 41, "structure_from_the_learned_potential": {"lattice_angstrom": [[4.319, 6.108, 0.0], [-8.638, 6.108, 0.0], [-5.382, -0.275, 43.932]], "species": ["Cu", "Pd", "Cu", "Cu", "Pd", "Cu", "Cu", "Cu", "Pd", "Pd", "Pd", "Pd", "As", "As", "Cu", "Pd", "Pd", "Cu", "Cu", "Cu", "Pd", "Cu", "Pd", "In", "As", "Pd", "Pd", "Pd", "In", "In", "Pd", "As", "In", "As", "In", "As", "In", "In", "As", "As", "In", "As", "In", "As", "In", "As", "In", "As", "In", "In", "As", "In", "As", "In", "As", "In", "As", "In", "As", "In", "As", "In", "As", "In", "As", "In", "As", "In", "As", "In", "As", "In", "As", "In", "As", "In", "As", "In", "As", "In", "As", "In", "As", "In", "As", "In", "In", "As", "In", "As", "As", "In", "As", "As", "In", "As", "In", "In", "As", "In", "As", "In", "As", "Pd", "Pd", "Pd", "In", "Pd", "Pd", "As", "Pd", "In", "As", "In", "Cu", "Cu", "Pd", "Pd", "Cu", "Cu", "Cu", "Cu", "As", "Pd", "Pd", "Pd", "Cu", "Pd", "Pd", "Pd", "Cu", "Cu", "Cu", "Cu", "Cu", "Pd", "Pd", "Pd", "Pd", "Pd", "Pd", "Cu", "Cu", "Cu", "Cu", "Cu", "Cu", "Pd", "Pd", "Pd", "Pd", "Pd", "Pd", "Cu", "Cu", "Cu", "Cu", "Cu", "Cu", "Pd", "Pd", "Pd", "Pd", "Pd", "Pd", "Cu", "Cu", "Cu", "Cu", "Cu", "Cu"], "cartesian_positions_angstrom": [[-0.725, 4.946, -17.919], [-0.041, 7.491, -17.947], [-5.094, 8.021, -17.896], [-2.114, 9.092, -17.887], [-4.365, 10.524, -17.887], [2.178, 6.022, -17.906], [0.395, 0.994, -17.7], [-3.894, 4.024, -17.739], [1.504, 3.459, -17.843], [-1.741, 2.55, -17.74], [-6.094, 5.6, -17.686], [-2.872, 6.519, -17.811], [-4.457, 6.302, -15.945], [-1.256, 0.974, -15.804], [-0.013, 3.09, -15.888], [0.587, 5.703, -15.855], [-3.673, 8.717, -15.84], [-6.649, 7.58, -15.848], [0.93, 8.381, -15.732], [-3.5, 11.444, -15.652], [-2.166, 4.743, -15.698], [-1.41, 7.403, -15.731], [-5.376, 3.934, -15.58], [2.715, 3.99, -15.36], [-0.36, 4.427, -13.938], [-3.223, 6.642, -13.879], [2.159, 6.155, -13.645], [-6.193, 5.998, -13.687], [-2.562, 9.412, -13.493], [-3.571, 3.877, -13.536], [0.099, 1.898, -13.493], [-6.274, 8.299, -12.536], [-4.194, 11.701, -12.275], [-2.141, 2.046, -12.163], [0.168, 6.135, -11.797], [-2.132, 7.512, -11.679], [-4.59, 6.285, -11.539], [-6.444, 9.069, -9.899], [-4.34, 10.723, -9.797], [0.081, 4.569, -9.692], [-2.106, 3.099, -9.695], [-4.349, 4.548, -9.617], [-2.221, 9.186, -9.581], [-6.484, 7.664, -7.629], [-4.306, 12.216, -7.575], [2.174, 7.639, -7.579], [0.03, 6.098, -7.542], [-2.158, 7.59, -7.513], [-4.351, 6.131, -7.497], [-2.16, 9.162, -5.399], [-4.319, 4.581, -5.399], [-6.478, 9.162, -5.399], [-4.319, 10.689, -5.399], [-2.16, 3.054, -5.399], [0.0, 4.581, -5.399], [-4.319, 6.108, -3.239], [-2.16, 7.635, -3.239], [-8.638, 6.108, -3.239], [-6.478, 7.635, -3.239], [0.0, 6.108, -3.239], [-2.16, 1.527, -3.239], [-2.16, 9.162, -1.08], [-4.319, 4.581, -1.08], [-6.478, 9.162, -1.08], [-4.319, 10.689, -1.08], [-2.16, 3.054, -1.08], [0.0, 4.581, -1.08], [-4.319, 6.108, 1.08], [-2.16, 7.635, 1.08], [-8.638, 6.108, 1.08], [-6.478, 7.635, 1.08], [0.0, 6.108, 1.08], [-2.16, 1.527, 1.08], [-2.16, 9.162, 3.239], [-4.319, 4.581, 3.239], [-6.478, 9.162, 3.239], [-4.319, 10.689, 3.239], [-2.16, 3.054, 3.239], [0.0, 4.581, 3.239], [-4.319, 6.108, 5.399], [-2.16, 7.635, 5.399], [-8.638, 6.108, 5.399], [-6.478, 7.635, 5.399], [0.0, 6.108, 5.399], [-2.16, 1.527, 5.399], [-2.182, 3.087, 7.489], [-2.174, 9.156, 7.559], [-4.32, 10.687, 7.57], [-6.465, 9.15, 7.57], [-4.346, 4.564, 7.546], [0.007, 4.551, 7.554], [-0.005, 0.097, 9.625], [2.098, 7.649, 9.618], [-2.179, 7.606, 9.728], [-4.329, 6.052, 9.696], [-6.442, 7.645, 9.779], [-0.029, 6.065, 9.694], [-2.163, 3.073, 11.734], [-4.805, 11.024, 11.93], [-2.334, 8.154, 12.305], [-4.132, 4.846, 12.091], [-6.162, 8.554, 12.274], [-0.107, 5.015, 12.185], [0.008, 2.834, 13.378], [1.935, 4.998, 13.562], [-2.052, 5.731, 13.448], [-7.457, 6.118, 13.634], [-4.648, 6.679, 13.694], [-4.101, 9.515, 13.747], [2.356, 7.399, 13.839], [-5.608, 3.954, 13.89], [-0.822, 7.674, 15.156], [-4.088, 7.754, 15.885], [0.324, 4.198, 15.715], [-2.121, 2.985, 15.613], [-5.185, 10.961, 15.751], [-6.314, 8.544, 15.275], [-0.15, 1.249, 15.663], [-6.158, 5.919, 15.856], [1.538, 6.606, 15.95], [-2.052, 5.527, 16.067], [-2.911, 9.869, 16.0], [-4.178, 4.302, 15.931], [0.566, 8.607, 17.63], [-2.364, 7.759, 17.682], [-5.316, 6.922, 17.982], [-0.256, 6.179, 17.71], [1.925, 4.768, 17.821], [-3.654, 11.82, 17.74], [-1.104, 3.721, 17.929], [-7.534, 8.325, 17.828], [-4.603, 9.395, 17.751], [-1.432, 10.34, 17.865], [2.857, 7.223, 17.876], [-3.307, 5.198, 18.104], [1.207, 6.877, 19.808], [-3.08, 9.945, 19.806], [-1.634, 5.899, 19.872], [-0.399, 1.895, 20.004], [-5.998, 8.954, 19.873], [-4.784, 4.958, 20.111], [-2.659, 3.377, 19.963], [-6.94, 6.461, 19.989], [-0.912, 8.436, 19.783], [0.491, 4.348, 19.886], [-5.202, 11.493, 19.824], [-3.757, 7.426, 19.915], [1.935, 4.955, 21.916], [-2.349, 8.027, 21.926], [-1.008, 3.95, 21.921], [-4.104, 12.161, 22.056], [-5.322, 7.027, 21.936], [0.232, 9.105, 22.044], [2.358, 7.578, 22.044], [-1.993, 10.634, 22.09], [-0.196, 6.474, 21.916], [-7.473, 8.536, 21.942], [-4.516, 9.536, 21.897], [-3.116, 5.504, 21.941], [-6.036, 9.121, 23.96], [-1.702, 6.072, 23.978], [-0.324, 2.02, 24.004], [-3.434, 10.232, 24.136], [-4.623, 5.087, 23.986], [0.889, 7.176, 24.131], [-5.607, 11.76, 24.16], [-1.258, 8.731, 24.165], [0.457, 4.542, 23.988], [-6.82, 6.58, 23.967], [-3.844, 7.609, 23.954], [-2.474, 3.541, 23.956]]}, "structure_relaxed_in_r2scan": {"lattice_angstrom": [[4.319, 6.108, 0.0], [-8.638, 6.108, 0.0], [-5.323, -0.369, 43.95]], "species": ["Cu", "Pd", "Cu", "Cu", "Pd", "Cu", "Cu", "Cu", "Pd", "Pd", "Pd", "Pd", "As", "As", "Cu", "Pd", "Pd", "Cu", "Cu", "Cu", "Pd", "Cu", "Pd", "In", "As", "Pd", "Pd", "Pd", "In", "In", "Pd", "As", "In", "As", "In", "As", "In", "In", "As", "As", "In", "As", "In", "As", "In", "As", "In", "As", "In", "In", "As", "In", "As", "In", "As", "In", "As", "In", "As", "In", "As", "In", "As", "In", "As", "In", "As", "In", "As", "In", "As", "In", "As", "In", "As", "In", "As", "In", "As", "In", "As", "In", "As", "In", "As", "In", "In", "As", "In", "As", "As", "In", "As", "As", "In", "As", "In", "In", "As", "In", "As", "In", "As", "Pd", "Pd", "Pd", "In", "Pd", "Pd", "As", "Pd", "In", "As", "In", "Cu", "Cu", "Pd", "Pd", "Cu", "Cu", "Cu", "Cu", "As", "Pd", "Pd", "Pd", "Cu", "Pd", "Pd", "Pd", "Cu", "Cu", "Cu", "Cu", "Cu", "Pd", "Pd", "Pd", "Pd", "Pd", "Pd", "Cu", "Cu", "Cu", "Cu", "Cu", "Cu", "Pd", "Pd", "Pd", "Pd", "Pd", "Pd", "Cu", "Cu", "Cu", "Cu", "Cu", "Cu", "Pd", "Pd", "Pd", "Pd", "Pd", "Pd", "Cu", "Cu", "Cu", "Cu", "Cu", "Cu"], "cartesian_positions_angstrom": [[-0.76, 4.974, -17.931], [-0.063, 7.51, -17.96], [-5.132, 8.059, -17.929], [-2.14, 9.109, -17.873], [-4.407, 10.548, -17.893], [2.15, 6.047, -17.914], [0.413, 0.988, -17.723], [-3.872, 4.01, -17.764], [1.449, 3.483, -17.855], [-1.721, 2.55, -17.761], [-6.063, 5.599, -17.722], [-2.916, 6.547, -17.814], [-4.492, 6.306, -15.918], [-1.191, 0.914, -15.82], [-0.035, 3.06, -15.862], [0.562, 5.708, -15.863], [-3.7, 8.701, -15.849], [-6.641, 7.58, -15.871], [0.967, 8.361, -15.753], [-3.449, 11.404, -15.701], [-2.151, 4.732, -15.725], [-1.422, 7.426, -15.768], [-5.323, 3.925, -15.604], [2.7, 4.005, -15.4], [-0.316, 4.423, -13.913], [-3.202, 6.628, -13.879], [2.164, 6.104, -13.642], [-6.2, 5.975, -13.725], [-2.531, 9.382, -13.535], [-3.524, 3.878, -13.554], [0.111, 1.861, -13.454], [-6.254, 8.273, -12.454], [-4.166, 11.666, -12.289], [-2.165, 2.023, -12.154], [0.168, 6.172, -11.795], [-2.122, 7.494, -11.666], [-4.58, 6.265, -11.567], [-6.473, 9.058, -9.882], [-4.364, 10.727, -9.78], [0.08, 4.592, -9.684], [-2.094, 3.088, -9.719], [-4.343, 4.539, -9.614], [-2.236, 9.196, -9.607], [-6.486, 7.664, -7.599], [-4.308, 12.214, -7.58], [2.176, 7.65, -7.57], [0.026, 6.111, -7.549], [-2.16, 7.607, -7.514], [-4.348, 6.13, -7.516], [-2.16, 9.162, -5.399], [-4.319, 4.581, -5.399], [-6.478, 9.162, -5.399], [-4.319, 10.689, -5.399], [-2.16, 3.054, -5.399], [0.0, 4.581, -5.399], [-4.319, 6.108, -3.239], [-2.16, 7.635, -3.239], [-8.638, 6.108, -3.239], [-6.478, 7.635, -3.239], [0.0, 6.108, -3.239], [-2.16, 1.527, -3.239], [-2.16, 9.162, -1.08], [-4.319, 4.581, -1.08], [-6.478, 9.162, -1.08], [-4.319, 10.689, -1.08], [-2.16, 3.054, -1.08], [0.0, 4.581, -1.08], [-4.319, 6.108, 1.08], [-2.16, 7.635, 1.08], [-8.638, 6.108, 1.08], [-6.478, 7.635, 1.08], [0.0, 6.108, 1.08], [-2.16, 1.527, 1.08], [-2.16, 9.162, 3.239], [-4.319, 4.581, 3.239], [-6.478, 9.162, 3.239], [-4.319, 10.689, 3.239], [-2.16, 3.054, 3.239], [0.0, 4.581, 3.239], [-4.319, 6.108, 5.399], [-2.16, 7.635, 5.399], [-8.638, 6.108, 5.399], [-6.478, 7.635, 5.399], [0.0, 6.108, 5.399], [-2.16, 1.527, 5.399], [-2.172, 3.081, 7.509], [-2.154, 9.154, 7.573], [-4.306, 10.683, 7.55], [-6.455, 9.145, 7.586], [-4.331, 4.578, 7.541], [0.016, 4.55, 7.539], [0.023, 0.083, 9.632], [2.122, 7.622, 9.604], [-2.16, 7.606, 9.715], [-4.302, 6.038, 9.734], [-6.423, 7.645, 9.778], [-0.019, 6.046, 9.707], [-2.138, 3.082, 11.703], [-4.815, 10.992, 11.894], [-2.301, 8.193, 12.307], [-4.087, 4.844, 12.105], [-6.161, 8.54, 12.303], [-0.127, 5.012, 12.17], [0.011, 2.813, 13.364], [1.943, 4.983, 13.576], [-2.06, 5.803, 13.447], [-7.544, 6.133, 13.619], [-4.658, 6.659, 13.775], [-4.102, 9.503, 13.768], [2.28, 7.437, 13.832], [-5.654, 4.014, 13.884], [-0.814, 7.725, 15.167], [-4.071, 7.862, 15.892], [0.298, 4.229, 15.689], [-2.164, 3.013, 15.601], [-5.17, 10.966, 15.764], [-6.331, 8.552, 15.33], [-0.192, 1.272, 15.687], [-6.268, 5.971, 15.856], [1.528, 6.607, 15.944], [-2.052, 5.553, 16.087], [-2.886, 9.899, 16.03], [-4.206, 4.422, 15.936], [0.548, 8.632, 17.612], [-2.357, 7.77, 17.691], [-5.315, 6.919, 17.949], [-0.245, 6.187, 17.729], [1.919, 4.736, 17.807], [-3.684, 11.833, 17.771], [-1.112, 3.724, 17.909], [-7.549, 8.304, 17.825], [-4.584, 9.402, 17.797], [-1.445, 10.362, 17.895], [2.814, 7.226, 17.891], [-3.302, 5.202, 18.118], [1.19, 6.881, 19.82], [-3.091, 9.95, 19.835], [-1.644, 5.922, 19.877], [-0.38, 1.894, 19.99], [-6.024, 8.962, 19.874], [-4.766, 4.951, 20.119], [-2.634, 3.37, 19.95], [-6.901, 6.465, 19.985], [-0.917, 8.454, 19.792], [0.46, 4.36, 19.876], [-5.235, 11.498, 19.827], [-3.79, 7.432, 19.907], [1.912, 4.952, 21.912], [-2.37, 8.024, 21.922], [-1.011, 3.956, 21.931], [-4.075, 12.144, 22.037], [-5.32, 7.03, 21.954], [0.258, 9.088, 22.04], [2.402, 7.566, 22.041], [-1.958, 10.626, 22.098], [-0.215, 6.48, 21.926], [-7.482, 8.526, 21.948], [-4.54, 9.543, 21.915], [-3.123, 5.497, 21.946], [-6.051, 9.111, 23.974], [-1.711, 6.058, 23.98], [-0.301, 2.008, 24.023], [-3.399, 10.194, 24.138], [-4.605, 5.076, 24.0], [0.924, 7.135, 24.12], [-5.554, 11.731, 24.145], [-1.218, 8.698, 24.145], [0.445, 4.534, 23.999], [-6.822, 6.553, 23.981], [-3.852, 7.61, 23.968], [-2.472, 3.51, 23.97]]}}], "notes_on_the_results": {"notes": ["at electron barriers under 0.11 eV the Fermi level is inside r²SCAN's own conduction band, whose electrons may hold the barrier up", "in 3 of its 4 cells the two crystals have mixed, so the interface isn't abrupt: the barrier there is that of the mixed layer found, and not of the contact's own crystal and face, and the interface energy includes the heat of that reaction, as far as this thin cell and short search let it go", "the search could add or remove atoms at the chemical potentials given, as if from a reservoir, and the interface energy includes what that gained; had the two crystals been their only source, with pure elements left over, the same cells would give 0.32 J/m², or less if those elements reacted in turn"]}, "run_times": ["structure search with the learned potential PET-MAD, 4 runs (101 to 171 atoms): 332 to 720 s each on 16 vCPUs (AMD EPYC, Intel Xeon).", "r²SCAN relaxation in our DFT code, 4 runs (101 to 171 atoms): 159 to 414 s each on 16 vCPUs (AMD EPYC, Intel Xeon).", "r²SCAN single point in our DFT code (109 atoms): 621 s on 16 vCPUs (AMD EPYC).", "r²SCAN single point in our DFT code, 2 runs (101 to 154 atoms): 172 to 373 s each on 16 vCPUs (AMD EPYC).", "r²SCAN single point in our DFT code (171 atoms): 382 s on 60 vCPUs (AMD EPYC)."]}